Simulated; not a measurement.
{"formula": "La3Ir4Ge4", "space_group": "Immm", "property": "Mössbauer parameters", "of": {"nucleus": "193Ir"}, "method": {"name": "r²SCAN", "program": "dft", "known_error": "These runs use's own PAW data, which differ from the ground state's."}, "notes": ["Spin–orbit coupling is left out, which can move the gradients at and beside Ir. In our tests it moved some heavy elements' by next to nothing, and Bi's in Bi₂Se₃ by over half."], "values": {"sites": {"Ir1": {"isomer_shift_mm_per_s": -0.42, "quadrupole_splitting_mm_per_s": 1.84, "Vzz_1e21_V_per_m2": 11.9, "asymmetry": 0.23, "Vzz_axis": "along c"}, "Ir2": {"isomer_shift_mm_per_s": 0.8, "quadrupole_splitting_mm_per_s": 6.33, "Vzz_1e21_V_per_m2": 41.0, "asymmetry": 0.08, "Vzz_axis": "along a"}}, "mean_isomer_shift_mm_per_s": 0.19}, "structure": {"cell": {"a": 4.202, "b": 4.241, "c": 25.372}, "sites": [["La", "2a", 0, 0, 0], ["La", "4j", 0.5, 0, 0.3554], ["Ir", "4i", 0, 0, 0.2496], ["Ir", "4j", 0.5, 0, 0.1001], ["Ge", "4i", 0, 0, 0.4505], ["Ge", "4j", 0.5, 0, 0.1979]], "relaxed_in": "r²SCAN", "starting_structure": "a calculated one, made by putting other elements into a structure from the Materials Project or the Crystallography Open Database and relaxing it with the learned potential PET-OMat"}, "ground_state": {"method": "r²SCAN", "program": "dft", "energy_above_hull_meV_per_atom": 0, "magnetic_order": "none"}, "notes_on_the_results": {"notes": ["The parameters are for atoms at rest. Velocities are for the γ ray of 73 keV. The splitting has the sign of eQVzz, for the ground level's tabulated quadrupole moment Q of +751 mb (Stone, IAEA, INDC(NDS)-0833, 2021). A site's number counts its element's sites in the structure's order.", "By Löwdin's projections in the DFT code, Ir1's d orbitals hold 8.08 electrons, and dxy + dx²−y² − (dxz + dyz)/2 − dz² is −0.20, with z along the axis of Vzz; Ir2's d orbitals hold 8.15 electrons, and dxy + dx²−y² − (dxz + dyz)/2 − dz² is −0.16, with z along the axis of Vzz. These counts move charge from anions to cations, so they compare only between sites with like neighbours, and to about 0.03 electron. A positive imbalance makes Vzz more positive, but uneven p orbitals, which aren't counted, often outweigh it.", "The isomer shift is against Ir metal, from the density at the nucleus by a straight line that is fitted to the measured shifts of 7 sites. So few sites make the known error itself unsure, and five of them are complex ions, which we calculated in salts of our own choice."]}, "run_times": {"this_property": ["r²SCAN single point with electric field gradients (11 atoms, 880 k-points): 4.0 min on 4 vCPUs (Intel Xeon).", "r²SCAN single point with electric field gradients on a coarser k-mesh as a check (11 atoms, 400 k-points): 55 s on 4 vCPUs (Intel Xeon).", "r²SCAN single point (11 atoms, 400 k-points): 49 s on 4 vCPUs (AMD EPYC).", "Together these used 23 vCPU-minutes."]}}